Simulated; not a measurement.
{"formula": "MnCoAs2", "space_group": "P-3m1", "property": "magnetocrystalline anisotropy and orbital moments", "method": {"name": "r²SCAN with spin–orbit coupling, in the projected form, by second variation, summed by tetrahedra", "program": "dft", "known_error": "On 20 ferromagnetic metals in our tests, given their measured structures and orders, it had the measured easy direction for 16 and the anisotropy constant within a factor of two for 10, but another order can reverse its sign. r²SCAN has no unique form for spins that can tilt. On 60 random magnets with small cells, in the DFT code but with smearing, older PAW data and coarser k-meshes, the spin–orbit part in its multicollinear form, which we trust less, differed from the projected form's by a median of 21%, and had the other sign for 6. In the projected form, second variation came within 10% of self-consistent runs for 56 of the 58 of those that had both."}, "notes": ["These values belong to the calculated collinear order, which may well not be the real one, and another order would have others.", "The anisotropy is for 0 K, and includes the dipolar energy. We haven't tested the orbital moments against measurements.", "The remaining notes are on the crystal's structure and ground state.", "r²SCAN puts the magnetic metals Cr, Fe and Co too low in energy beside many of their compounds, so one that has been made can seem unstable, most of all where that element is among its competing phases.", "r²SCAN can give a metal moments that are too large, or that the real one lacks, and can choose the wrong order."], "caution": "The crystal's structure or ground state is in some doubt; see the notes after the results.", "values": {"anisotropy_constant_MJ_per_m3": -1.0, "anisotropy_energy_meV_per_magnetic_atom": -0.19, "easy_plane_at_right_angles_to": "c", "direction_is_clear_of_the_k_point_error": true, "field_that_turns_it_out_of_the_plane_T": 3.1, "spin_magnetisation_T": 0.81, "orbital_moments_μB": {"spins along c": {"Mn": 0.013, "Co": 0.025, "As": 0.004}, "spins along [1 −1 0]": {"Mn": 0.023, "Co": 0.039, "As": 0.002}}}, "structure": {"cell": {"a": 3.702, "c": 5.206}, "sites": [["Mn", "1a", 0, 0, 0], ["Co", "1b", 0, 0, 0.5], ["As", "2d", "1/3", "2/3", 0.2851]], "relaxed_in": "r²SCAN", "starting_structure": "a calculated one from the Open Quantum Materials Database"}, "ground_state": {"method": "r²SCAN", "program": "dft", "energy_above_hull_meV_per_atom": 3, "magnetic_order": "ferromagnetic"}, "notes_on_the_results": {"notes": ["Spin–orbit coupling is added to the collinear state by second variation. In r²SCAN the spin moments within atomic spheres are Mn 3.74, Co 0.82, As −0.12 μB. The magnetic atoms are taken to be those of Mn and Co.", "The spins lie in the plane at right angles to c. Along c they cost 0.193 meV per magnetic atom more, so K = −1.00 MJ/m³, to within about 0.02 from the k-points and how they are summed.", "In meV per magnetic atom, the energy along [1 −1 0] less that along c is made of −0.193 from spin–orbit coupling in second variation with smearing, −0.001 from removing the smearing and +0.001 from the dipolar fields between the atoms (without a sample's shape). Half the change in each element's spin–orbit energy is Mn −0.061, Co −0.091, As −0.042. That splits what two elements cause together equally between them, and would add up to the first part if second order were exact.", "Orbital moments are means over a site's atoms, projected on orthogonalised (Löwdin) atomic orbitals, in second variation, and positive where parallel to the atom's spin.", "It counts as an easy plane, so no magnetic hardness is given.", "The dipolar part is summed over the spin density of the run without spin–orbit coupling. It leaves out each atom's field on itself, taking an atom to be all the points that lie nearest to it. With touching spheres as the atoms, it would be +0.000 meV per magnetic atom, in place of +0.001.", "In its projected form, r²SCAN sees the spin density only along the direction that is being tested, so a tilt of the spins away from that direction has no exchange field.", "The finest k-mesh has 8,100 points. The directions' energies are summed on it by tetrahedra, which have no smearing but converge more slowly with the k-mesh. The density, the spin and orbital moments and the elements' shares have a Gaussian smearing of 0.1 eV. The PAW data and the cutoff, of 561 eV, are the defaults of the DFT code.", "The remaining notes are on the crystal's structure and ground state.", "The crystal's relaxation moved far from the starting structure.", "The crystal's relaxation began in space group P2_1/m with 8 atoms in the primitive cell, and ended within 0.03 Å of the higher symmetry of space group P-3m1."]}, "run_times": {"this_property": ["r²SCAN single point (8 atoms, 300 k-points, spin-polarised): 18 s on 8 vCPUs (Intel Xeon).", "NumPy and SciPy, dipolar sum over the spin density: 2 s on 8 vCPUs (Intel Xeon).", "r²SCAN single point with force-theorem magnetic anisotropy, continued from the converged state, 2 runs (8 atoms, 300 k-points, spin-polarised): 2.5 min (2,400-point k-mesh for the non-self-consistent bands) and 6.0 min (8,100-point k-mesh for the non-self-consistent bands) on 8 vCPUs (Intel Xeon).", "Together these used 71 vCPU-minutes."]}}